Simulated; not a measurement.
{"formula": "LaCuF5", "space_group": "C2/c", "property": "a calculation that gave no result", "of": {"calculation": "magnetocrystalline anisotropy", "settings": {"functional": "r2SCAN", "self-consistent": false}}, "method": {"name": "magnetocrystalline anisotropy, for the crystal as relaxed in r²SCAN+U (U = 3 eV on Cu)", "program": "dft"}, "notes": ["The remaining notes are on the crystal's structure and ground state.", "In our tests on five chlorides and bromides, the gap in r²SCAN with a U was up to 1.5 eV too narrow. We have tested no fluoride, whose gap may be several eV too narrow.", "r²SCAN+U can choose the wrong magnetic order, or give one to a crystal that really has none."], "structure": {"cell": {"a": 9.185, "b": 6.924, "c": 7.85, "beta": 115.01}, "sites": [["La", "4e", 0, 0.4411, 0.25], ["Cu", "4a", 0, 0, 0], ["F", "4e", 0, 0.0927, 0.25], ["F", "8f", 0.0156, 0.311, 0.9692], ["F", "8f", 0.2231, 0.0278, 0.6159]], "relaxed_in": "r²SCAN+U (U = 3 eV on Cu)", "starting_structure": "a calculated one from the Alexandria database"}, "ground_state": {"method": "r²SCAN+U", "program": "dft", "energy_above_hull_meV_per_atom": 101, "magnetic_order": "antiferromagnetic"}, "notes_on_the_results": {"notes": ["The anisotropy is not settled, since second variation couldn't be solved, and self-consistent runs alone aren't made for an order of so low a symmetry. The finest k-mesh has 45 points, with a smearing of 0.05 eV."]}, "run_times": {"this_calculation": ["r²SCAN single point with force-theorem magnetic anisotropy, stopped by an error (14 atoms, 45 k-points, spin-polarised): 28 s on 16 vCPUs (AMD EPYC).", "r²SCAN single point (14 atoms, 45 k-points, spin-polarised): 37 s on 4 vCPUs (AMD EPYC).", "pymatgen, Ewald sums of magnetic dipoles: 1 s on 4 vCPUs (AMD EPYC).", "Together these used 10 vCPU-minutes."]}}